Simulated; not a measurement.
{"film": "amorphous In–Ga–Zn oxide (In:Ga:Zn = 3:1:2)", "defect": "one added H", "method": "Plane-wave PAW DFT in VASP 6.6.1, with the potentials In_d, Ga_d_GW, Zn, O and H, at 450 eV, in a periodic amorphous cell of about 72 metal atoms, made self-consistent at the one k-point (¼, ¼, ¼). Each run begins with a rough one in PBEsol, which in a charged cell gives a BRMIX warning, as it starts from neutral atoms. Every run is a single point at a structure that r²SCAN relaxed in our DFT code, in a cell that a learned potential had quenched. A defect's structure is a minimum from a search about one site. It needn't be the lowest there, nor its charge the stable one. The cell has one defect for about 100 O, and a uniform background cancels any charge. Its O are matched to the perfect film's by the least movement, which also names any vacant site, and a distance from the defect is from the nearest of that site and its H. r²SCAN and LAK are meta-GGAs, and HSE06 is a screened hybrid. A quadrupole coupling, as NMR sees it, is C_Q = eQV_zz/h, where V_zz is the largest principal value in size of the electric field gradient at the nucleus, with the atoms at rest and no spin. η is that tensor's asymmetry, from 0 to 1, and near 1 the sign of C_Q means little. Q is 2.85783 for ²H, −25.58 for ¹⁷O, 772 for ¹¹⁵In, 107 for ⁷¹Ga and 122 for ⁶⁷Zn, in mb (Pyykkö, Mol. Phys. 116, 1328, 2018), the last good to 8%. The cores are frozen, so their polarisation is left out. The atoms described are any H, any hydroxyl's O, the nearest metal to any H on metal and, where electrons are trapped, the nearby metal or pair of metals whose spheres gain most s electrons in r²SCAN. Beside an H, those must also match the metals that hold the electrons in our DFT code. If that leaves no O or no metal, the most changed one is added, which is that within 4 Å whose 1s level the defect moves most, up or down. In, Ga and Zn count as bonded to O within 2.65, 2.35 and 2.5 Å, and to H within 2.45, 2.2 and 2.25, and H to O within 1.3.", "film's_making": "The film is modelled by 7 cubic, periodic and stoichiometric cells of 168 atoms, with no surface and no hydrogen of their own. A learned potential cooled each from a melt, at 10 K/ps from 1,900 to 700 K, at no pressure. 1 more of this film's cells was dropped for beginning to crystallise. r²SCAN relaxed the cells to zero pressure, though a cube keeps a shear stress of about 1 GPa, and aged them: it put a vacancy (neutral, and +2) or a proton at each O, or a hydride beside each metal atom, relaxed, undid that and relaxed again, and kept any form that was over 0.04 eV lower with no O–O or metal–metal bond. A wider search can still find lower ones. A sputtered or ALD film isn't made so, and its structure may differ.", "known_errors": "Against PySCF's r²SCAN with all electrons in 11 small molecules, the gradients at In, Ga and Zn were on average 10 to 12% too small with the usual potentials, and 2 to 4% with semicore ones, which free the next s and p shells. With either they were about 4% too small at O, and 3% too large at H. In four cells of amorphous InGaZnO₄, semicore potentials raised In's by 10%, Ga's by 9% and Zn's by 4%. No value here is corrected for that. In five defects' cells with the usual potentials, a cutoff of 600 eV or four k-points moved an element's in r²SCAN by under 1% on average. No larger cell was tried, and no second code has repeated a film.", "lab_check": "Against seven measured couplings of Zn, Ga and O in crystalline oxides and hydroxides, r²SCAN's median miss was 20%, which misses our bar of 15%, LAK's 20% and HSE06's 18%. r²SCAN's were 20 to 26% too small at three Ga, 43% at the one Zn, and up to 17% too large at three O. With semicore potentials, which we tried afterwards, its median miss was 18%. We found none at In or H, or in a film.", "series": "Quadrupole couplings: added H atoms in amorphous In–Ga–Zn oxide (In:Ga:Zn = 3:1:2)", "cell": {"name": "cell 5, site 165", "atoms_with_no_defect": "In36 Ga12 Zn24 O96", "side_Å": 13.01, "film's_density_g/cm³": 6.19}, "charge": "−1", "hydrogen_is": "a hydroxyl", "atoms_within_4_Å_of_the_defect_or_described_below,_by_their_numbers_in_this_cell,_xyz_in_Å": "H 168: 0.00 0.00 0.00; O 102: 0.28 0.92 0.16; O 164: -0.75 -1.62 0.36; In 23: 0.63 -1.05 2.06; O 142: 1.30 -1.23 -1.63; In 14: -0.51 1.90 -1.52; Ga 40: -0.35 -2.11 -1.39; Zn 66: 2.16 1.61 0.17; Zn 48: -0.60 1.16 2.46; O 121: -2.37 1.32 -0.70; In 5: -2.61 -1.38 1.25; O 113: 2.37 -1.92 1.16; O 120: -1.77 -1.44 -2.48; O 165: -2.54 0.56 2.17; O 93: 1.54 2.71 -1.44; Zn 63: 3.01 -1.70 -0.71; O 118: 3.54 0.31 0.44; O 100: -1.00 2.97 1.79; O 132: 0.00 1.08 -3.45; Zn 64: -2.72 2.41 0.92; O 130: 1.93 3.07 1.39; In 22: 1.71 -0.58 -3.55", "about_this_form": ["Its H is bonded as at charge +1, and metals nearby trap the two further electrons. Except in Ga-rich films with no In, such forms nearly always lie over their site's form at +1 in HSE06, even with the Fermi level at the conduction edge."], "nuclei": [{"nucleus": "²H of atom 168", "is": "a hydroxyl's H", "neighbours_(and_how_many_O_each_metal_has)": "nearest O at 0.978 and 1.82 Å; its O has Zn at 2.00 Å (4 O), In at 2.10 Å (5 O), Zn at 2.47 Å (4 O)", "C_Q_MHz": {"r²SCAN": 0.248, "LAK": 0.247, "HSE06": 0.249}, "η": {"r²SCAN": 0.14, "LAK": 0.14, "HSE06": 0.14}}, {"nucleus": "¹⁷O of atom 102", "is": "a hydroxyl's O", "neighbours_(and_how_many_O_each_metal_has)": "Zn at 2.00 Å (4 O), In at 2.10 Å (5 O), Zn at 2.47 Å (4 O); H at 0.978 Å", "from_the_defect_Å": 0.98, "in_the_perfect_film": "Zn at 1.87 Å (4 O), Zn at 1.94 Å (4 O), In at 2.00 Å (4 O)", "moved_from_there_Å": 1.96, "in_the_perfect_film_in_r²SCAN": {"C_Q_MHz": 3.96, "η": 0.25}, "C_Q_MHz": {"r²SCAN": -5.22, "LAK": -5.56, "HSE06": -5.28}, "η": {"r²SCAN": 0.87, "LAK": 0.75, "HSE06": 0.89}}, {"nucleus": "¹¹⁵In of atom 23", "is": "a metal with a share of the trapped electrons", "neighbours": "O at 2.13, 2.14 and 2.26 Å; nearest metal Zn at 2.57 Å", "from_the_defect_Å": 2.4, "in_the_perfect_film": "O at 2.00, 2.04, 2.06 and 2.10 Å; nearest metal In at 3.03 Å", "moved_from_there_Å": 0.66, "s_electrons_gained_in_r²SCAN": 0.17, "in_the_perfect_film_in_r²SCAN": {"C_Q_MHz": 239, "η": 0.17}, "C_Q_MHz": {"r²SCAN": -410, "LAK": -419, "HSE06": -435}, "η": {"r²SCAN": 0.55, "LAK": 0.52, "HSE06": 0.54}}], "other_atoms_within_4_Å": {"columns": "the atom (and its neighbours), its distance from the defect in Å, C_Q in MHz in the perfect film in r²SCAN, the same here in r²SCAN, LAK and HSE06, and η here in r²SCAN", "rows": ["O 164 (In2Ga) 1.82 5.91 5.06 4.68 5.29 0.44", "O 142 (InGaZn) 2.42 4.76 5.18 4.90 5.36 0.52", "In 14 (5 O, was 4 O) 2.48 286 325 322 342 0.49", "Ga 40 (4 O) 2.55 -12.9 -12.4 -12.4 -12.8 0.42", "Zn 66 (4 O) 2.70 13.2 19.3 19.7 -19.9 0.96", "Zn 48 (4 O) 2.79 -14.0 -21.2 -22.2 -22.4 0.21", "O 121 (In2Zn) 2.80 5.57 5.51 5.15 5.76 0.41", "In 5 (5 O) 3.20 -171 -175 -172 -185 0.81", "O 113 (In3Zn) 3.26 2.26 -1.87 -1.79 -1.84 0.35", "O 120 (In2Ga) 3.37 -3.31 4.30 3.97 4.54 0.73", "O 165 (InGaZn2) 3.38 3.74 2.96 2.79 3.17 0.35", "O 93 (In2Zn2, was In2Zn) 3.44 -5.74 2.70 2.62 2.82 0.67", "Zn 63 (5 O, was 4 O) 3.53 13.3 9.2 9.5 9.6 0.60", "O 118 (In2Zn2, was In2Zn) 3.58 5.64 3.74 3.58 3.85 0.93", "O 100 (GaZn3) 3.61 -3.87 -3.64 -3.48 -3.78 0.52", "O 132 (In4) 3.61 -0.63 -0.90 -0.85 -0.97 0.33", "Zn 64 (5 O) 3.75 -7.7 6.3 6.5 6.7 0.95", "O 130 (InGaZn) 3.88 3.96 4.63 4.28 4.86 0.14", "In 22 (5 O) 3.98 -129 148 148 157 0.97"]}, "run_times": ["r²SCAN ground state, with core levels and field gradients, in VASP, 2 runs (168 to 169 atoms): 627 to 1,587 s each on 16 vCPUs (AMD EPYC, Intel Xeon).", "LAK ground state, with core levels and field gradients, in VASP (169 atoms): 953 s on 16 vCPUs (AMD EPYC).", "HSE06 ground state, with core levels and field gradients, in VASP (169 atoms): 3,674 s on 16 vCPUs (Intel Xeon)."]}